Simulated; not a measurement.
{"formula": "SrY3Al8", "space_group": "R3m", "property": "optical response and colour of a metal", "method": {"name": "r²SCAN", "program": "dft", "known_error": "In our tests on 21 metals, its reflectance near 633 nm missed the measured one by 4 percentage points in the median, but by 19 to 28 in copper, TiN and AuAl₂, and in an earlier test by 38 in VN."}, "notes": ["The spectrum is that of independent particles, without local fields or spin–orbit coupling. The free electrons' damping isn't calculated, but taken as 0.1 eV. The transitions between bands are smeared by 0.1 eV, and their lifetimes, which would smooth peaks and dips, are left out.", "A reflectance is a flat surface's at normal incidence, and the colour is that of its mirror reflection in daylight. They and ε are means over polarisations. The film is free-standing and has that mean ε, and the sunlight is AM1.5G. The sphere is far smaller than the wavelength, and a value for a range is a mean over photon energy. The dip is the lowest clear local minimum from 390 to 750 nm, and its place is only rough.", "The lowest plasmon is taken as the first energy at which ε₁ rises through zero with an ε₂ under 2, or under 5 if that zero is sharp. The strongest peak of energy loss can lie far higher. Over 8 eV ε₁ often grazes zero, so the plasmon can be many eV wide, and another zero could have counted. Its energy hasn't been tested against measurement."], "structure": {"cell": {"a": 5.618, "c": 27.528}, "sites": [["Sr", "3a", 0, 0, 0], ["Y", "3a", 0, 0, 0.1249], ["Y", "3a", 0, 0, 0.5001], ["Y", "3a", 0, 0, 0.6252], ["Al", "3a", 0, 0, 0.3123], ["Al", "3a", 0, 0, 0.8125], ["Al", "9b", 0.1658, 0.8342, 0.3981], ["Al", "9b", 0.1681, 0.8319, 0.8938]], "relaxed_in": "r²SCAN", "starting_structure": "a calculated one from the Alexandria database"}, "values": {"unscreened_plasma_energy_of_free_electrons_eV": 3.36, "least_unscreened_plasma_energy_over_polarisations_eV": 3.18, "polarisation_of_plasmon_and_onset": "none, as they are those of the mean ε", "lowest_plasmon_eV": 13.9, "interband_onset_eV": null, "reflectance_percent": {"450 nm": 56, "550 nm": 63, "633 nm": 59, "650 nm": 59}, "permittivity_at_633_nm": {"ε1": 1.7, "ε2": 31}, "dip_in_reflectance": {"wavelength_nm": 400, "reflectance_percent": 50}, "interband_ε2": {"0.5 eV": 71, "0.75 eV": 43, "1 eV": 28, "1.25 eV": 24, "1.5 eV": 25, "2 eV": 30, "3 eV": 14, "5 eV": 6.5}, "colour_CIELAB": {"L*": 83, "a*": -3, "b*": 5, "C*": 6}, "sunlight_absorbed_by_an_opaque_piece_percent": 41, "daylight_through_a_10_nm_film_percent": 16, "width_of_hyperbolic_range_eV": 0.0, "absorption_of_a_small_sphere_in_water_um2_per_um3": {"400 to 700 nm": 13, "700 to 1350 nm": 4.9}, "mean_interband_ε2_from_800_to_2500_nm": 35}, "ground_state": {"method": "r²SCAN", "program": "dft", "energy_above_hull_meV_per_atom": 31, "magnetic_order": "none"}, "notes_on_the_results": {"notes": ["The free electrons' plasma energy is 3.36 eV (3.5 across c and 3.2 along c). The mean ε₁ first rises through zero at 1.16 eV, but with an ε₂ of 25 that is too damped to count as a plasmon. The lowest zero that is sharp, or has little loss, is the plasmon at 13.90 eV.", "Up to 8 eV, the mean ε₂ of the transitions between bands has a local peak of 31 at 1.9 eV. It is already over 1 at 0.3 eV, the lowest energy that is looked at, so no onset is given. A clear window, in which it stays under 1 just above the plasmon, is looked for only where the plasmon lies under 5 eV.", "The absorption of a small sphere of it in water has no strong, clear peak between 0.5 and 5 eV, but rises to 67 μm² per μm³ by 5 eV. The sphere's plasmon needs ε₁ near −3.5 and a small ε₂."]}, "run_times": {"this_property": ["r²SCAN single point with independent-particle optics (12 atoms, 256 k-points, 128 bands, k·p interpolation between the k-points): 1.8 min on 4 vCPUs (AMD EPYC)."]}}